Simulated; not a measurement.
{"formula": "Eu3Ag2", "space_group": "P4/mbm", "property": "electric field gradients and quadrupole couplings", "method": {"name": "r²SCAN", "program": "dft", "known_error": "In our tests on 74 crystals, none a known magnet or with a U, 83 quadrupole couplings lay typically 10% from the measured ones, but small ones can be far off, and in four salts with nearly degenerate d orbitals Fe's Mössbauer splittings were mostly 1.6 to 3 times too large."}, "notes": ["The gradients are for atoms at rest. Vzz is the tensor's principal value of largest size. A coupling is the size of eQVzz/h, for the isotope's tabulated quadrupole moment Q (Stone, IAEA, INDC(NDS)-0833, 2021). A site's number counts its element's sites in the structure's order.", "Spin–orbit coupling is left out, which can move the gradients at and beside Eu. In our tests it moved some heavy elements' by next to nothing, and Bi's in Bi₂Se₃ by over half.", "We haven't compared a gradient at Eu with measurement, so the known error doesn't cover it.", "The gradients are those of the magnetic state, whose order, uneven filling of the orbitals or slight distortion can give a site a gradient or an asymmetry that the structure's symmetry forbids. Where it makes a site's atoms differ, the largest is given. An NQR line leaves out the hyperfine field of that order, which would split it.", "The remaining notes are on the crystal's structure and ground state.", "r²SCAN puts Eu's filled 4f levels too high, which narrows the gap of a compound of divalent Eu or closes it, and its volume can be 5% too small.", "r²SCAN can choose the wrong magnetic order in a metal."], "caution": "Some of these results are doubtful; see the notes after them.", "structure": {"cell": {"a": 8.396, "c": 4.357}, "sites": [["Eu", "2a", 0, 0, 0], ["Eu", "4h", 0.1662, 0.6662, 0.5], ["Ag", "4g", 0.377, 0.877, 0]], "relaxed_in": "r²SCAN", "starting_structure": "a measured one from the Crystallography Open Database"}, "values": {"sites": {"Eu1": {"Vzz_1e21_V_per_m2": 3.78, "asymmetry": 0.0, "Vzz_axis": "along c", "isotope": "151Eu", "quadrupole_coupling_size_MHz": 82.4, "highest_NQR_line_MHz": 24.7}, "Eu2": {"Vzz_1e21_V_per_m2": 8.05, "asymmetry": 0.29, "Vzz_axis": "at right angles to c", "isotope": "151Eu", "quadrupole_coupling_size_MHz": 176, "highest_NQR_line_MHz": 51.9}, "Ag": {"Vzz_1e21_V_per_m2": -4.27, "asymmetry": 0.51}}}, "ground_state": {"method": "r²SCAN", "program": "dft", "energy_above_hull_meV_per_atom": 2, "magnetic_order": "ferromagnetic"}, "notes_on_the_results": {"notes": ["At Ag, a coarser mesh of k-points may change the gradient by up to a quarter, or by 0.04 × 10²¹ V/m² where it is small.", "The remaining notes are on the crystal's structure and ground state.", "Learned potentials relaxed some other structures of this formula and put them higher, and DFT didn't calculate them, so one may still be lower."]}, "run_times": {"this_property": ["r²SCAN single point with electric field gradients, 2 runs (10 atoms, spin-polarised): 96 s (648 k-points) and 1.9 min (1,274 k-points) on 16 vCPUs (AMD EPYC)."]}}